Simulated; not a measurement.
{"series": "Sb on Ga's site in different crystals, at a charge of +2, as a scatterer of heat", "what_changes": "the host, in order of its own conductivity", "about": "These values are gathered from the members' own records, and the series may have further members that aren't given here. A pair of members is compared in the methods that have both. The methods disagree on it if two put it in opposite orders, each by more than any stated margin, and it's otherwise too close to tell if one is within that margin. Signs are counted likewise. A percentage is null where the mean size is within the margin. Agreement between methods doesn't show that they're right.", "quantities": [{"quantity": "the thermal resistivity that 1e20 defects per cm³ add at 300 K, in m K/kW", "methods_and_checks": ["Each value is from VASP's force constants in that method, our T-matrix for one defect, and phono3py's Boltzmann equation, with our own sum over the three lowest branches. HSE06 and PBEsol take part of their force constants from r²SCAN, so the three aren't independent. Scattering by free carriers is left out, and for dopants that give them the measured added resistivity is typically four times r²SCAN's. For other impurities r²SCAN's is typically off by a factor of 1.6, either way. Both missed our pass mark of 1.5. Defects nearly always lower the conductivity, so the tally of signs says little here."], "members": [{"member": "α-Ga2O3", "r²SCAN": 4.29, "HSE06": 4.47, "PBEsol": 4.46}, {"member": "β-Ga2O3", "note": "It's at 4i (0.3412, 0, 0.1853).", "r²SCAN": 5.31, "HSE06": 5.24, "PBEsol": 5.36}, {"member": "ordered InGaZnO4", "r²SCAN": 5.25, "HSE06": 4.88, "PBEsol": 5.41}, {"member": "GaAs", "r²SCAN": 6.7, "HSE06": 6.14, "PBEsol": 7.09}, {"member": "GaP", "r²SCAN": 7.73, "HSE06": 6.85, "PBEsol": 7.95}, {"member": "GaN", "r²SCAN": 2.59, "HSE06": 2.43, "PBEsol": 2.7}], "agreement": {"all methods": {"on_each_member's_sign": {"agree": 6, "disagree": 0}, "on_each_pair's_order": {"agree": 14, "disagree": 1}}, "HSE06 against r²SCAN": {"on_each_member's_sign": {"agree": 6, "disagree": 0}, "on_each_pair's_order": {"agree": 15, "disagree": 0}, "mean_difference": -0.31, "mean_absolute_difference_as_percent_of_the_mean_size": 7.0, "mean_absolute_difference_in_changes_between_members_as_percent_of_their_mean_size": 21.2}, "PBEsol against r²SCAN": {"on_each_member's_sign": {"agree": 6, "disagree": 0}, "on_each_pair's_order": {"agree": 14, "disagree": 1}, "mean_difference": 0.183, "mean_absolute_difference_as_percent_of_the_mean_size": 3.5, "mean_absolute_difference_in_changes_between_members_as_percent_of_their_mean_size": 6.2}}}, {"quantity": "the fall in the conductivity, as a mean over directions, at 300 K with 1e20 defects per cm³, in per cent", "methods_and_checks": ["Each value is from VASP's force constants in that method, our T-matrix for one defect, and phono3py's Boltzmann equation, with our own sum over the three lowest branches. HSE06 and PBEsol take part of their force constants from r²SCAN, so the three aren't independent. Scattering by free carriers is left out, and for dopants that give them the measured added resistivity is typically four times r²SCAN's. For other impurities r²SCAN's is typically off by a factor of 1.6, either way. Both missed our pass mark of 1.5. Defects nearly always lower the conductivity, so the tally of signs says little here."], "members": [{"member": "α-Ga2O3", "r²SCAN": 6.5, "HSE06": 6.1, "PBEsol": 6.3}, {"member": "β-Ga2O3", "note": "It's at 4i (0.3412, 0, 0.1853).", "r²SCAN": 9.2, "HSE06": 7.9, "PBEsol": 8.4}, {"member": "ordered InGaZnO4", "r²SCAN": 11.5, "HSE06": 11.1, "PBEsol": 11.2}, {"member": "GaAs", "r²SCAN": 22.4, "HSE06": 22.4, "PBEsol": 20.8}, {"member": "GaP", "r²SCAN": 44.2, "HSE06": 43.7, "PBEsol": 43.9}, {"member": "GaN", "r²SCAN": 38.0, "HSE06": 36.3, "PBEsol": 37.3}], "agreement": {"margin": 1.0, "all methods": {"on_each_member's_sign": {"agree": 6, "disagree": 0}, "on_each_pair's_order": {"agree": 15, "disagree": 0}}, "HSE06 against r²SCAN": {"on_each_member's_sign": {"agree": 6, "disagree": 0}, "on_each_pair's_order": {"agree": 15, "disagree": 0}, "mean_difference": -0.717, "mean_absolute_difference_as_percent_of_the_mean_size": 3.3, "mean_absolute_difference_in_changes_between_members_as_percent_of_their_mean_size": 4.0}, "PBEsol against r²SCAN": {"on_each_member's_sign": {"agree": 6, "disagree": 0}, "on_each_pair's_order": {"agree": 15, "disagree": 0}, "mean_difference": -0.65, "mean_absolute_difference_as_percent_of_the_mean_size": 3.0, "mean_absolute_difference_in_changes_between_members_as_percent_of_their_mean_size": 3.1}}}, {"quantity": "the guest's mean stiffness against being moved alone, as a change in per cent from that of the atom that it replaces", "methods_and_checks": ["Each value is from VASP's force constants in that method, our T-matrix for one defect, and phono3py's Boltzmann equation, with our own sum over the three lowest branches. HSE06 and PBEsol take part of their force constants from r²SCAN, so the three aren't independent. Scattering by free carriers is left out, and for dopants that give them the measured added resistivity is typically four times r²SCAN's. For other impurities r²SCAN's is typically off by a factor of 1.6, either way. Both missed our pass mark of 1.5."], "members": [{"member": "α-Ga2O3", "r²SCAN": 122.0, "HSE06": 137.0, "PBEsol": 125.0}, {"member": "β-Ga2O3", "note": "It's at 4i (0.3412, 0, 0.1853).", "r²SCAN": 122.0, "HSE06": 140.0, "PBEsol": 126.0}, {"member": "ordered InGaZnO4", "r²SCAN": 107.0, "HSE06": 125.0, "PBEsol": 109.0}, {"member": "GaAs", "r²SCAN": 19.0, "HSE06": 23.0, "PBEsol": 15.0}, {"member": "GaP", "r²SCAN": 23.0, "HSE06": 28.0, "PBEsol": 20.0}, {"member": "GaN", "r²SCAN": 67.0, "HSE06": 78.0, "PBEsol": 67.0}], "agreement": {"margin": 2.0, "all methods": {"on_each_member's_sign": {"agree": 6, "disagree": 0}, "on_each_pair's_order": {"agree": 14, "disagree": 0, "too_close_to_tell": 1}}, "HSE06 against r²SCAN": {"on_each_member's_sign": {"agree": 6, "disagree": 0}, "on_each_pair's_order": {"agree": 14, "disagree": 0, "too_close_to_tell": 1}, "mean_difference": 11.8, "mean_absolute_difference_as_percent_of_the_mean_size": 15.4, "mean_absolute_difference_in_changes_between_members_as_percent_of_their_mean_size": 13.3}, "PBEsol against r²SCAN": {"on_each_member's_sign": {"agree": 6, "disagree": 0}, "on_each_pair's_order": {"agree": 14, "disagree": 0, "too_close_to_tell": 1}, "mean_difference": 0.333, "mean_absolute_difference_as_percent_of_the_mean_size": 3.5, "mean_absolute_difference_in_changes_between_members_as_percent_of_their_mean_size": 7.0}}}]}